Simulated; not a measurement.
{"formula": "ScTiRh2", "space_group": "P4/mmm", "property": "optical response and colour of a metal", "method": {"name": "r²SCAN", "program": "dft", "known_error": "In our tests on 21 metals, its reflectance near 633 nm missed the measured one by 4 percentage points in the median, but by 19 to 28 in copper, TiN and AuAl₂, and in an earlier test by 38 in VN."}, "notes": ["The spectrum is that of independent particles, without local fields or spin–orbit coupling. The free electrons' damping isn't calculated, but taken as 0.1 eV. The transitions between bands are smeared by 0.1 eV, and their lifetimes, which would smooth peaks and dips, are left out.", "A reflectance is a flat surface's at normal incidence, and the colour is that of its mirror reflection in daylight. They and ε are means over polarisations. The film is free-standing and has that mean ε, and the sunlight is AM1.5G. The sphere is far smaller than the wavelength, and a value for a range is a mean over photon energy. The dip is the lowest clear local minimum from 390 to 750 nm, and its place is only rough.", "The lowest plasmon is taken as the first energy at which ε₁ rises through zero with an ε₂ under 2, or under 5 if that zero is sharp. The strongest peak of energy loss can lie far higher. Over 8 eV ε₁ often grazes zero, so the plasmon can be many eV wide, and another zero could have counted. Its energy hasn't been tested against measurement."], "structure": {"cell": {"a": 3.068, "c": 6.672}, "sites": [["Sc", "1a", 0, 0, 0], ["Ti", "1b", 0, 0, 0.5], ["Rh", "2h", 0.5, 0.5, 0.2706]], "relaxed_in": "r²SCAN", "starting_structure": "a calculated one from the Alexandria database"}, "values": {"unscreened_plasma_energy_of_free_electrons_eV": 4.71, "least_unscreened_plasma_energy_over_polarisations_eV": 3.95, "polarisation_of_plasmon_and_onset": "along c", "lowest_plasmon_eV": 11.41, "interband_onset_eV": null, "reflectance_percent": {"450 nm": 42, "550 nm": 41, "633 nm": 51, "650 nm": 52}, "permittivity_at_633_nm": {"ε1": -0.04, "ε2": 15}, "dip_in_reflectance": {"wavelength_nm": 510, "reflectance_percent": 40}, "interband_ε2": {"0.5 eV": 39, "0.75 eV": 33, "1 eV": 30, "1.25 eV": 29, "1.5 eV": 21, "2 eV": 14, "3 eV": 17, "5 eV": 10}, "plasmonic_quality_−ε1/ε2_at_633_nm": 0.0, "colour_CIELAB": {"L*": 72, "a*": 7, "b*": 1, "C*": 7}, "sunlight_absorbed_by_an_opaque_piece_percent": 44, "daylight_through_a_10_nm_film_percent": 33, "width_of_hyperbolic_range_eV": 0.0, "absorption_of_a_small_sphere_in_water_um2_per_um3": {"400 to 700 nm": 13, "700 to 1350 nm": 6.0}, "mean_interband_ε2_from_800_to_2500_nm": 30}, "ground_state": {"method": "r²SCAN", "program": "dft", "energy_above_hull_meV_per_atom": 18, "magnetic_order": "none"}, "notes_on_the_results": {"notes": ["The free electrons' plasma energy is 4.71 eV (4.0 across c and 5.9 along c). The plasmon is given for light polarised along c, where the crystal conducts best. That polarisation's ε₁ first rises through zero at 2.21 eV, but with an ε₂ of 8.2 that is too damped to count as a plasmon. The lowest zero that is sharp, or has little loss, is the plasmon at 11.41 eV.", "Up to 8 eV, the mean ε₂ of the transitions between bands has a local peak of 26 at 3.8 eV. For light polarised along c, the ε₂ of the transitions between bands is already over 1 at 0.3 eV, the lowest energy that is looked at, so no onset is given. A clear window, in which it stays under 1 just above the plasmon, is looked for only where the plasmon lies under 5 eV.", "At 633 nm, by axis, ε is 2.4 + 16i across c and −5.0 + 13i along c. Depending on the polarisation, it reflects 48% across c and 56% along c, a contrast of 8 points.", "Between 0.5 and 5 eV, a small sphere of it in water absorbs with its most prominent peak at 2.17 eV, where its cross-section for each volume is 16 μm² per μm³ and ε is −0.87 + 8.7i for the polarisation that absorbs most. By 5 eV that cross-section has risen further, to 49. The sphere's plasmon needs ε₁ near −3.5 and a small ε₂.", "From 1.74 eV to 2.20 eV, ε₁ is negative for one polarisation and positive for another, and that is the widest of several such stretches. But to count as hyperbolic it has to be larger in size than ε₂ in both, and no such range is 0.05 eV wide. Within that stretch it comes nearest at 2.11 eV, where ε is 3.5 + 15i across c and −2.1 + 9.6i along c."]}, "run_times": {"this_property": ["r²SCAN single point with independent-particle optics (4 atoms, 968 k-points, 484-point k-mesh for the optics, 70 bands, k·p interpolation between the k-points): 39 s on 4 vCPUs (AMD EPYC)."]}}